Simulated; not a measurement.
{"formula": "La2Ni2O5", "space_group": "C2/c", "property": "electric field gradients and quadrupole couplings", "method": {"name": "r²SCAN+U (U = 2.4 eV on Ni)", "program": "our DFT code", "known_error": "In our tests on 74 crystals, none a known magnet or with a U, 83 quadrupole couplings lay typically 10% from the measured ones, but small ones can be far off, and in four salts with nearly degenerate d orbitals Fe's Mössbauer splittings were mostly 1.6 to 3 times too large."}, "notes": ["The gradients are for atoms at rest. Vzz is the tensor's principal value of largest size. A coupling is the size of eQVzz/h, for the isotope's tabulated quadrupole moment Q (Stone, IAEA, INDC(NDS)-0833, 2021). A site's number counts its element's sites in the structure's order.", "The gradients are those of the magnetic state, whose order, uneven filling of the orbitals or slight distortion can give a site a gradient or an asymmetry that the structure's symmetry forbids. Where it makes a site's atoms differ, the largest is given. An NQR line leaves out the hyperfine field of that order, which would split it.", "The remaining notes are on the crystal's structure and ground state.", "In our tests on oxides of divalent Mn or Ni, the gap in r²SCAN with a U was mostly too narrow, by up to 1.8 eV.", "r²SCAN+U can choose the wrong magnetic order, or give one to a crystal that really has none."], "caution": "Some of these results are doubtful; see the notes after them.", "values": {"sites": {"La": {"Vzz_1e21_V_per_m2": 19.4, "asymmetry": 0.12, "Vzz_axis": "at 81° to its shortest bond (to O)", "isotope": "139La", "quadrupole_coupling_size_MHz": 96.6, "highest_NQR_line_MHz": 20.7}, "Ni1": {"Vzz_1e21_V_per_m2": -16.0, "asymmetry": 0.05, "isotope": "61Ni", "quadrupole_coupling_size_MHz": 62.8, "highest_NQR_line_MHz": 31.4}, "Ni2": {"Vzz_1e21_V_per_m2": -10.8, "asymmetry": 0.06, "isotope": "61Ni", "quadrupole_coupling_size_MHz": 42.4, "highest_NQR_line_MHz": 21.2}, "O1": {"Vzz_1e21_V_per_m2": 4.42, "asymmetry": 0.15, "isotope": "17O", "quadrupole_coupling_size_MHz": 2.74, "highest_NQR_line_MHz": 0.818}, "O2": {"Vzz_1e21_V_per_m2": 7.67, "asymmetry": 0.34, "isotope": "17O", "quadrupole_coupling_size_MHz": 4.75, "highest_NQR_line_MHz": 1.39}, "O3": {"Vzz_1e21_V_per_m2": 7.13, "asymmetry": 0.45, "isotope": "17O", "quadrupole_coupling_size_MHz": 4.42, "highest_NQR_line_MHz": 1.28}}}, "structure": {"cell": {"a": 7.843, "b": 7.814, "c": 7.506, "beta": 94.43}, "sites": [["La", "8f", 0.2484, 0.2382, 0.2493], ["Ni", "4a", 0, 0, 0], ["Ni", "4b", 0, 0.5, 0], ["O", "4e", 0, 0.5581, 0.25], ["O", "8f", 0.0314, 0.2327, 0.456], ["O", "8f", 0.2318, 0.0361, 0.9754]], "relaxed_in": "r²SCAN+U (U = 2.4 eV on Ni)", "starting_structure": "a calculated one from the Materials Project"}, "ground_state": {"method": "r²SCAN+U", "program": "our DFT code", "energy_above_hull_meV_per_atom": 92, "magnetic_order": "antiferromagnetic"}, "notes_on_the_results": {"notes": ["The gradient at Ni1 and Ni2 is less sure than the known error says. In our repeats of gradients over 0.3 × 10²¹ V/m² that passed our other checks, our DFT code's and VASP's sizes differed by over a quarter at 17 of 48 sites of Ni and 12 of 44 of Ir, against 4% of all others.", "The remaining notes are on the crystal's structure and ground state.", "Another structure of this formula, one from the Materials Project in space group Ima2, lies 15 meV per atom below the crystal.", "The electrons with a U may settle in several states, and this is the lowest that a search found in this cell."]}, "run_times": {"this_property": ["Our DFT code, r²SCAN+U single point with electric field gradients (18 atoms, 192 k-points, spin-polarised): 75 s on 16 vCPUs (AMD EPYC)."]}}